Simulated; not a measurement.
{"series": "XPS lines: F on the dangling bonds in a stack of Al₂O₃ on In₀.₅Ga₀.₅As(110)", "what_changes": "the site. The atom with the hole differs too, as each member says", "about": "These values are gathered from the members' own records, and the series may have further members that aren't given here. A pair of members is compared in the methods that have both. The methods disagree on it if two put it in opposite orders, each by more than any stated margin, and it's otherwise too close to tell if one is within that margin. Signs are counted likewise. A percentage is null where the mean size is within the margin. Agreement between methods doesn't show that they're right.", "quantities": [{"quantity": "the change that the defect makes in an atom's Al 2p binding energy, in eV, with the defect in charge 0", "methods_and_checks": ["XPS binding energies by ΔSCF in VASP 6.6.1, with plane waves to 420 eV and PAW potentials, in the screened hybrid HSE06, the meta-GGA r²SCAN and the GGA PBEsol, each self-consistent. A binding energy is the total energy with one core electron taken from one atom, less the ground state's, with the atoms held. The valence electrons relax about the hole. The hole is spherical and has no spin, and the other core electrons are frozen, so there are no multiplets, spin–orbit splittings, satellites or widths. The structures were relaxed beforehand in our DFT code's HSE06. The runs have the one k-point (¼, ¼, ¼). The electron leaves the cell, and the hole's periodic images are removed by this study's own solution of Komsa and Pasquarello's model, with the layers' calculated optical permittivities. That leaves a lone hole at its nearest interface, with the thick layer on each side going on for ever, and with any layer of under 8.5 Å between them as it is. No layer has free carriers. The defect has the lowest form that a search found near its site, from starts that were built by rule or proposed by learned potentials. It's named as it was built, and its bonds show what it became. Only a few of the added and near atoms have a hole. Most near ones were picked for a bond to an added atom or for the largest change of their potential in our DFT code, so they aren't typical. Each charge has the spin that a search for lower electronic states found in our DFT code, and keeps it with the hole. Of the charges that stayed at the defect, those given are up to three that HSE06 has lowest as the Fermi level crosses the gap of In₀.₅Ga₀.₅As, with the one at its top, and the neutral one of a bare O vacancy. None under −4 was tried, and those over +4 only for some impurities and added protons. The defect's own images are removed by that model too, with static permittivities, and its cell is lined up with the clean stack at the far atoms. Each binding energy is calculated as a difference from the same line in a gas, and put on an absolute scale by the measured Al 2p at 79.33 eV in Al(C₅H₇O₂)₃ (as given in Schaaf, Lawrence Berkeley Laboratory preprint LBL-4176, 1975, on an old scale that is probably about 0.2 eV low). A shift uses no measured value. The valence edge of In₀.₅Ga₀.₅As is its bulk's, at the layer's middle in the clean stack, in each functional's own bands, and a crystal's includes spin–orbit coupling. Its distance from this cell's last filled level is our DFT code's, with r²SCAN's for PBEsol. A measurement from the Fermi level is higher by that level's height over the edge. Against measurements, this study's HSE06 values (r²SCAN's at metals) were off on average by 0.32 eV (28.4%) in 55 shifts of atoms at interfaces or defects (with the right sign in 50 of the 51 of 0.3 eV or more), 0.33 eV (12.1%) in 16 shifts between layers (with the right sign in 16 of the 16 of 0.3 eV or more) and 0.42 eV (42% of a typical shift of 1 eV) in 38 lines counted from another element's or from a metal's Fermi level. Our marks are 25% with nine right signs in ten for each of the first two groups, and 0.5 eV for the third. By those, the first misses. Without GeO₂'s values, whose miss led us to change Ge's PAW file, the first group was 0.29 eV (26.6%) off, and the first misses. 49 more measured values have no calculated one. A measured peak's assignment to a bonding is itself often inferred, and some were measured on another shell, as Ga's and Ge's 3d. As a test of the frozen core, HSE06's shifts between gas molecules were set against all-electron ΔSCF in PySCF: Al 2p was, on average over 2 shifts, 0.15 eV (12%) off. Each value is one atom's, in one small model, and atoms of one bonding differ by a few tenths of an eV in a glass. The core is frozen but for the hole."], "members": [{"member": "a dangling bond on As, backed by two Ga and one In, with F (built at H112), 0.3 Å into the amorphous Al₂O₃ from interface 1: Al250, bonded to the added F, with bonds to four O and one F", "note": "With the defect in charge 0, the defect has rebonded, and left the site at which it was built; the passivant has left the defect's own atoms, and bonds to Al250.", "HSE06": -0.56, "r²SCAN": -0.47, "PBEsol": -0.4}, {"member": "a dangling bond on Ga, backed by three As, with F (built at H110), 0.6 Å into the In₀.₅Ga₀.₅As from interface 1: Al204, bonded to the added F, with bonds to four O and one F", "HSE06": -0.07, "r²SCAN": -0.05, "PBEsol": -0.05}], "agreement": {"margin": 0.1, "all methods": {"on_each_member's_sign": {"agree": 1, "disagree": 0, "too_close_to_tell": 1}, "on_each_pair's_order": {"agree": 1, "disagree": 0}}, "r²SCAN against HSE06": {"on_each_member's_sign": {"agree": 1, "disagree": 0, "too_close_to_tell": 1}, "on_each_pair's_order": {"agree": 1, "disagree": 0}, "mean_difference": 0.055, "mean_absolute_difference_as_percent_of_the_mean_size": 17.5, "mean_absolute_difference_in_changes_between_members_as_percent_of_their_mean_size": 14.3}, "PBEsol against HSE06": {"on_each_member's_sign": {"agree": 1, "disagree": 0, "too_close_to_tell": 1}, "on_each_pair's_order": {"agree": 1, "disagree": 0}, "mean_difference": 0.09, "mean_absolute_difference_as_percent_of_the_mean_size": 28.6, "mean_absolute_difference_in_changes_between_members_as_percent_of_their_mean_size": 28.6}}}, {"quantity": "the change that the defect makes in an atom's As 3d binding energy, in eV, with the defect in charge 0", "methods_and_checks": ["XPS binding energies by ΔSCF in VASP 6.6.1, with plane waves to 420 eV and PAW potentials, in the screened hybrid HSE06, the meta-GGA r²SCAN and the GGA PBEsol, each self-consistent. A binding energy is the total energy with one core electron taken from one atom, less the ground state's, with the atoms held. The valence electrons relax about the hole. The hole is spherical and has no spin, and the other core electrons are frozen, so there are no multiplets, spin–orbit splittings, satellites or widths. The structures were relaxed beforehand in our DFT code's HSE06. The runs have the one k-point (¼, ¼, ¼). The electron leaves the cell, and the hole's periodic images are removed by this study's own solution of Komsa and Pasquarello's model, with the layers' calculated optical permittivities. That leaves a lone hole at its nearest interface, with the thick layer on each side going on for ever, and with any layer of under 8.5 Å between them as it is. No layer has free carriers. The defect has the lowest form that a search found near its site, from starts that were built by rule or proposed by learned potentials. It's named as it was built, and its bonds show what it became. Only a few of the added and near atoms have a hole. Most near ones were picked for a bond to an added atom or for the largest change of their potential in our DFT code, so they aren't typical. Each charge has the spin that a search for lower electronic states found in our DFT code, and keeps it with the hole. Of the charges that stayed at the defect, those given are up to three that HSE06 has lowest as the Fermi level crosses the gap of In₀.₅Ga₀.₅As, with the one at its top, and the neutral one of a bare O vacancy. None under −4 was tried, and those over +4 only for some impurities and added protons. The defect's own images are removed by that model too, with static permittivities, and its cell is lined up with the clean stack at the far atoms. Each binding energy is calculated as a difference from the same line in a gas. A shift uses no measured value. The valence edge of In₀.₅Ga₀.₅As is its bulk's, at the layer's middle in the clean stack, in each functional's own bands, and a crystal's includes spin–orbit coupling. Its distance from this cell's last filled level is our DFT code's, with r²SCAN's for PBEsol. A measurement from the Fermi level is higher by that level's height over the edge. Against measurements, this study's HSE06 values (r²SCAN's at metals) were off on average by 0.32 eV (28.4%) in 55 shifts of atoms at interfaces or defects (with the right sign in 50 of the 51 of 0.3 eV or more), 0.33 eV (12.1%) in 16 shifts between layers (with the right sign in 16 of the 16 of 0.3 eV or more) and 0.42 eV (42% of a typical shift of 1 eV) in 38 lines counted from another element's or from a metal's Fermi level. Our marks are 25% with nine right signs in ten for each of the first two groups, and 0.5 eV for the third. By those, the first misses. Without GeO₂'s values, whose miss led us to change Ge's PAW file, the first group was 0.29 eV (26.6%) off, and the first misses. 49 more measured values have no calculated one. A measured peak's assignment to a bonding is itself often inferred, and some were measured on another shell, as Ga's and Ge's 3d. Of the shifts in the first two groups, As's 2 were 0.53 eV (54%) off. As a test of the frozen core, HSE06's shifts between gas molecules were set against all-electron ΔSCF in PySCF: As 3d was, in one shift, 0.16 eV (4%) too large. Each value is one atom's, in one small model, and atoms of one bonding differ by a few tenths of an eV in a glass. The core is frozen but for the hole."], "members": [{"member": "a dangling bond on As, backed by two Ga and one In, with F (built at H112), 0.3 Å into the amorphous Al₂O₃ from interface 1: As103, 1.8 Å from the defect's centre, with bonds to two Ga, one As and one In", "note": "With the defect in charge 0, the defect has rebonded, and left the site at which it was built; the passivant has left the defect's own atoms, and bonds to Al250.", "HSE06": -0.15, "r²SCAN": -0.26, "PBEsol": -0.23}, {"member": "a dangling bond on As, backed by two Ga and one In, with F (built at H120), 0.9 Å into the In₀.₅Ga₀.₅As from interface 2: As9, bonded to the added F, with bonds to one F, one Ga and one In", "HSE06": 0.79, "r²SCAN": 0.53}], "agreement": {"margin": 0.1, "all methods": {"on_each_member's_sign": {"agree": 2, "disagree": 0}, "on_each_pair's_order": {"agree": 1, "disagree": 0}}, "r²SCAN against HSE06": {"on_each_member's_sign": {"agree": 2, "disagree": 0}, "on_each_pair's_order": {"agree": 1, "disagree": 0}, "mean_difference": -0.185, "mean_absolute_difference_as_percent_of_the_mean_size": 39.4, "mean_absolute_difference_in_changes_between_members_as_percent_of_their_mean_size": 16.0}}}, {"quantity": "the added atom's F 1s binding energy from the valence edge of In₀.₅Ga₀.₅As, in eV, with the defect in charge 0", "methods_and_checks": ["XPS binding energies by ΔSCF in VASP 6.6.1, with plane waves to 420 eV and PAW potentials, in the screened hybrid HSE06, the meta-GGA r²SCAN and the GGA PBEsol, each self-consistent. A binding energy is the total energy with one core electron taken from one atom, less the ground state's, with the atoms held. The valence electrons relax about the hole. The hole is spherical and has no spin, and the other core electrons are frozen, so there are no multiplets, spin–orbit splittings, satellites or widths. The structures were relaxed beforehand in our DFT code's HSE06. The runs have the one k-point (¼, ¼, ¼). The electron leaves the cell, and the hole's periodic images are removed by this study's own solution of Komsa and Pasquarello's model, with the layers' calculated optical permittivities. That leaves a lone hole at its nearest interface, with the thick layer on each side going on for ever, and with any layer of under 8.5 Å between them as it is. No layer has free carriers. The defect has the lowest form that a search found near its site, from starts that were built by rule or proposed by learned potentials. It's named as it was built, and its bonds show what it became. Only a few of the added and near atoms have a hole. Most near ones were picked for a bond to an added atom or for the largest change of their potential in our DFT code, so they aren't typical. Each charge has the spin that a search for lower electronic states found in our DFT code, and keeps it with the hole. Of the charges that stayed at the defect, those given are up to three that HSE06 has lowest as the Fermi level crosses the gap of In₀.₅Ga₀.₅As, with the one at its top, and the neutral one of a bare O vacancy. None under −4 was tried, and those over +4 only for some impurities and added protons. The defect's own images are removed by that model too, with static permittivities, and its cell is lined up with the clean stack at the far atoms. Each binding energy is calculated as a difference from the same line in a gas, and put on an absolute scale by the measured F 1s at 694.23 eV in HF (as given in Huang, J. Chem. Theory Comput., 20, 7990, 2024). A shift uses no measured value. The valence edge of In₀.₅Ga₀.₅As is its bulk's, at the layer's middle in the clean stack, in each functional's own bands, and a crystal's includes spin–orbit coupling. Its distance from this cell's last filled level is our DFT code's, with r²SCAN's for PBEsol. A measurement from the Fermi level is higher by that level's height over the edge. Against measurements, this study's HSE06 values (r²SCAN's at metals) were off on average by 0.32 eV (28.4%) in 55 shifts of atoms at interfaces or defects (with the right sign in 50 of the 51 of 0.3 eV or more), 0.33 eV (12.1%) in 16 shifts between layers (with the right sign in 16 of the 16 of 0.3 eV or more) and 0.42 eV (42% of a typical shift of 1 eV) in 38 lines counted from another element's or from a metal's Fermi level. Our marks are 25% with nine right signs in ten for each of the first two groups, and 0.5 eV for the third. By those, the first misses. Without GeO₂'s values, whose miss led us to change Ge's PAW file, the first group was 0.29 eV (26.6%) off, and the first misses. 49 more measured values have no calculated one. A measured peak's assignment to a bonding is itself often inferred, and some were measured on another shell, as Ga's and Ge's 3d. As a test of the frozen core, HSE06's shifts between gas molecules were set against all-electron ΔSCF in PySCF: F 1s was, on average over 9 shifts, 0.05 eV (3%) off, mostly too large. Each value is one atom's, in one small model, and atoms of one bonding differ by a few tenths of an eV in a glass. The core is frozen but for the hole."], "members": [{"member": "a dangling bond on As, backed by two Ga and one In, with F (built at H112), 0.3 Å into the amorphous Al₂O₃ from interface 1: F263, added, with bonds to one Al", "note": "With the defect in charge 0, the defect has rebonded, and left the site at which it was built; the passivant has left the defect's own atoms, and bonds to Al250.", "HSE06": 684.76, "r²SCAN": 685.06, "PBEsol": 685.08}, {"member": "a dangling bond on As, backed by two Ga and one In, with F (built at H120), 0.9 Å into the In₀.₅Ga₀.₅As from interface 2: F263, added, with bonds to one As and one Ga", "HSE06": 685.31}, {"member": "a dangling bond on Ga, backed by three As, with F (built at H110), 0.6 Å into the In₀.₅Ga₀.₅As from interface 1: F263, added, with bonds to one Al and one Ga", "HSE06": 685.17, "r²SCAN": 685.46, "PBEsol": 685.52}], "agreement": {"margin": 0.1, "all methods": {"on_each_member's_sign": {"agree": 2, "disagree": 0}, "on_each_pair's_order": {"agree": 1, "disagree": 0}}, "r²SCAN against HSE06": {"on_each_member's_sign": {"agree": 2, "disagree": 0}, "on_each_pair's_order": {"agree": 1, "disagree": 0}, "mean_difference": 0.295, "mean_absolute_difference_as_percent_of_the_mean_size": 0.0, "mean_absolute_difference_in_changes_between_members_as_percent_of_their_mean_size": 2.4}, "PBEsol against HSE06": {"on_each_member's_sign": {"agree": 2, "disagree": 0}, "on_each_pair's_order": {"agree": 1, "disagree": 0}, "mean_difference": 0.335, "mean_absolute_difference_as_percent_of_the_mean_size": 0.0, "mean_absolute_difference_in_changes_between_members_as_percent_of_their_mean_size": 7.3}}}, {"quantity": "the change that the defect makes in an atom's As 3d binding energy, in eV, with the defect in charge −2", "methods_and_checks": ["XPS binding energies by ΔSCF in VASP 6.6.1, with plane waves to 420 eV and PAW potentials, in the screened hybrid HSE06, the meta-GGA r²SCAN and the GGA PBEsol, each self-consistent. A binding energy is the total energy with one core electron taken from one atom, less the ground state's, with the atoms held. The valence electrons relax about the hole. The hole is spherical and has no spin, and the other core electrons are frozen, so there are no multiplets, spin–orbit splittings, satellites or widths. The structures were relaxed beforehand in our DFT code's HSE06. The runs have the one k-point (¼, ¼, ¼). The electron leaves the cell, and the hole's periodic images are removed by this study's own solution of Komsa and Pasquarello's model, with the layers' calculated optical permittivities. That leaves a lone hole at its nearest interface, with the thick layer on each side going on for ever, and with any layer of under 8.5 Å between them as it is. No layer has free carriers. The defect has the lowest form that a search found near its site, from starts that were built by rule or proposed by learned potentials. It's named as it was built, and its bonds show what it became. Only a few of the added and near atoms have a hole. Most near ones were picked for a bond to an added atom or for the largest change of their potential in our DFT code, so they aren't typical. Each charge has the spin that a search for lower electronic states found in our DFT code, and keeps it with the hole. Of the charges that stayed at the defect, those given are up to three that HSE06 has lowest as the Fermi level crosses the gap of In₀.₅Ga₀.₅As, with the one at its top, and the neutral one of a bare O vacancy. None under −4 was tried, and those over +4 only for some impurities and added protons. The defect's own images are removed by that model too, with static permittivities, and its cell is lined up with the clean stack at the far atoms. Each binding energy is calculated as a difference from the same line in a gas. A shift uses no measured value. The valence edge of In₀.₅Ga₀.₅As is its bulk's, at the layer's middle in the clean stack, in each functional's own bands, and a crystal's includes spin–orbit coupling. Its distance from this cell's last filled level is our DFT code's, with r²SCAN's for PBEsol. A measurement from the Fermi level is higher by that level's height over the edge. Against measurements, this study's HSE06 values (r²SCAN's at metals) were off on average by 0.32 eV (28.4%) in 55 shifts of atoms at interfaces or defects (with the right sign in 50 of the 51 of 0.3 eV or more), 0.33 eV (12.1%) in 16 shifts between layers (with the right sign in 16 of the 16 of 0.3 eV or more) and 0.42 eV (42% of a typical shift of 1 eV) in 38 lines counted from another element's or from a metal's Fermi level. Our marks are 25% with nine right signs in ten for each of the first two groups, and 0.5 eV for the third. By those, the first misses. Without GeO₂'s values, whose miss led us to change Ge's PAW file, the first group was 0.29 eV (26.6%) off, and the first misses. 49 more measured values have no calculated one. A measured peak's assignment to a bonding is itself often inferred, and some were measured on another shell, as Ga's and Ge's 3d. Of the shifts in the first two groups, As's 2 were 0.53 eV (54%) off. As a test of the frozen core, HSE06's shifts between gas molecules were set against all-electron ΔSCF in PySCF: As 3d was, in one shift, 0.16 eV (4%) too large. Each value is one atom's, in one small model, and atoms of one bonding differ by a few tenths of an eV in a glass. The core is frozen but for the hole."], "members": [{"member": "a dangling bond on As, backed by two Ga and one In, with F (built at H112), 0.7 Å into the amorphous Al₂O₃ from interface 1: As103, 1.5 Å from the defect's centre, with bonds to two Ga, one Al and one In", "note": "With the defect in charge −2, the defect has rebonded, and left the site at which it was built; the passivant has left the defect's own atoms, and bonds to Al250.", "HSE06": -1.17, "r²SCAN": -1.17, "PBEsol": -1.01}, {"member": "a dangling bond on As, backed by two Ga and one In, with F (built at H120), 1.7 Å into the In₀.₅Ga₀.₅As from interface 2: As9, 1.6 Å from the defect's centre, with bonds to two Ga and one In", "note": "With the defect in charge −2, the defect has rebonded, and left the site at which it was built; the passivant has left the defect's own atoms, and bonds to Ga8.", "HSE06": -1.47, "r²SCAN": -1.46, "PBEsol": -1.24}], "agreement": {"margin": 0.1, "all methods": {"on_each_member's_sign": {"agree": 2, "disagree": 0}, "on_each_pair's_order": {"agree": 1, "disagree": 0}}, "r²SCAN against HSE06": {"on_each_member's_sign": {"agree": 2, "disagree": 0}, "on_each_pair's_order": {"agree": 1, "disagree": 0}, "mean_difference": 0.005, "mean_absolute_difference_as_percent_of_the_mean_size": 0.4, "mean_absolute_difference_in_changes_between_members_as_percent_of_their_mean_size": 3.3}, "PBEsol against HSE06": {"on_each_member's_sign": {"agree": 2, "disagree": 0}, "on_each_pair's_order": {"agree": 1, "disagree": 0}, "mean_difference": 0.195, "mean_absolute_difference_as_percent_of_the_mean_size": 14.8, "mean_absolute_difference_in_changes_between_members_as_percent_of_their_mean_size": 23.3}}}, {"quantity": "the added atom's F 1s binding energy from the valence edge of In₀.₅Ga₀.₅As, in eV, with the defect in charge −2", "methods_and_checks": ["XPS binding energies by ΔSCF in VASP 6.6.1, with plane waves to 420 eV and PAW potentials, in the screened hybrid HSE06, the meta-GGA r²SCAN and the GGA PBEsol, each self-consistent. A binding energy is the total energy with one core electron taken from one atom, less the ground state's, with the atoms held. The valence electrons relax about the hole. The hole is spherical and has no spin, and the other core electrons are frozen, so there are no multiplets, spin–orbit splittings, satellites or widths. The structures were relaxed beforehand in our DFT code's HSE06. The runs have the one k-point (¼, ¼, ¼). The electron leaves the cell, and the hole's periodic images are removed by this study's own solution of Komsa and Pasquarello's model, with the layers' calculated optical permittivities. That leaves a lone hole at its nearest interface, with the thick layer on each side going on for ever, and with any layer of under 8.5 Å between them as it is. No layer has free carriers. The defect has the lowest form that a search found near its site, from starts that were built by rule or proposed by learned potentials. It's named as it was built, and its bonds show what it became. Only a few of the added and near atoms have a hole. Most near ones were picked for a bond to an added atom or for the largest change of their potential in our DFT code, so they aren't typical. Each charge has the spin that a search for lower electronic states found in our DFT code, and keeps it with the hole. Of the charges that stayed at the defect, those given are up to three that HSE06 has lowest as the Fermi level crosses the gap of In₀.₅Ga₀.₅As, with the one at its top, and the neutral one of a bare O vacancy. None under −4 was tried, and those over +4 only for some impurities and added protons. The defect's own images are removed by that model too, with static permittivities, and its cell is lined up with the clean stack at the far atoms. Each binding energy is calculated as a difference from the same line in a gas, and put on an absolute scale by the measured F 1s at 694.23 eV in HF (as given in Huang, J. Chem. Theory Comput., 20, 7990, 2024). A shift uses no measured value. The valence edge of In₀.₅Ga₀.₅As is its bulk's, at the layer's middle in the clean stack, in each functional's own bands, and a crystal's includes spin–orbit coupling. Its distance from this cell's last filled level is our DFT code's, with r²SCAN's for PBEsol. A measurement from the Fermi level is higher by that level's height over the edge. Against measurements, this study's HSE06 values (r²SCAN's at metals) were off on average by 0.32 eV (28.4%) in 55 shifts of atoms at interfaces or defects (with the right sign in 50 of the 51 of 0.3 eV or more), 0.33 eV (12.1%) in 16 shifts between layers (with the right sign in 16 of the 16 of 0.3 eV or more) and 0.42 eV (42% of a typical shift of 1 eV) in 38 lines counted from another element's or from a metal's Fermi level. Our marks are 25% with nine right signs in ten for each of the first two groups, and 0.5 eV for the third. By those, the first misses. Without GeO₂'s values, whose miss led us to change Ge's PAW file, the first group was 0.29 eV (26.6%) off, and the first misses. 49 more measured values have no calculated one. A measured peak's assignment to a bonding is itself often inferred, and some were measured on another shell, as Ga's and Ge's 3d. As a test of the frozen core, HSE06's shifts between gas molecules were set against all-electron ΔSCF in PySCF: F 1s was, on average over 9 shifts, 0.05 eV (3%) off, mostly too large. Each value is one atom's, in one small model, and atoms of one bonding differ by a few tenths of an eV in a glass. The core is frozen but for the hole."], "members": [{"member": "a dangling bond on As, backed by two Ga and one In, with F (built at H112), 0.7 Å into the amorphous Al₂O₃ from interface 1: F263, added, with bonds to one Al", "note": "With the defect in charge −2, the defect has rebonded, and left the site at which it was built; the passivant has left the defect's own atoms, and bonds to Al250.", "HSE06": 683.89, "r²SCAN": 684.25, "PBEsol": 684.36}, {"member": "a dangling bond on As, backed by two Ga and one In, with F (built at H120), 1.7 Å into the In₀.₅Ga₀.₅As from interface 2: F263, added, with bonds to one Ga", "note": "With the defect in charge −2, the defect has rebonded, and left the site at which it was built; the passivant has left the defect's own atoms, and bonds to Ga8.", "HSE06": 682.76, "r²SCAN": 683.11, "PBEsol": 683.34}], "agreement": {"margin": 0.1, "all methods": {"on_each_member's_sign": {"agree": 2, "disagree": 0}, "on_each_pair's_order": {"agree": 1, "disagree": 0}}, "r²SCAN against HSE06": {"on_each_member's_sign": {"agree": 2, "disagree": 0}, "on_each_pair's_order": {"agree": 1, "disagree": 0}, "mean_difference": 0.355, "mean_absolute_difference_as_percent_of_the_mean_size": 0.1, "mean_absolute_difference_in_changes_between_members_as_percent_of_their_mean_size": 0.9}, "PBEsol against HSE06": {"on_each_member's_sign": {"agree": 2, "disagree": 0}, "on_each_pair's_order": {"agree": 1, "disagree": 0}, "mean_difference": 0.525, "mean_absolute_difference_as_percent_of_the_mean_size": 0.1, "mean_absolute_difference_in_changes_between_members_as_percent_of_their_mean_size": 9.7}}}, {"quantity": "the change that the defect makes in an atom's Ga 2p binding energy, in eV, with the defect in charge 0", "methods_and_checks": ["XPS binding energies by ΔSCF in VASP 6.6.1, with plane waves to 420 eV and PAW potentials, in the screened hybrid HSE06, the meta-GGA r²SCAN and the GGA PBEsol, each self-consistent. A binding energy is the total energy with one core electron taken from one atom, less the ground state's, with the atoms held. The valence electrons relax about the hole. The hole is spherical and has no spin, and the other core electrons are frozen, so there are no multiplets, spin–orbit splittings, satellites or widths. The structures were relaxed beforehand in our DFT code's HSE06. The runs have the one k-point (¼, ¼, ¼). The electron leaves the cell, and the hole's periodic images are removed by this study's own solution of Komsa and Pasquarello's model, with the layers' calculated optical permittivities. That leaves a lone hole at its nearest interface, with the thick layer on each side going on for ever, and with any layer of under 8.5 Å between them as it is. No layer has free carriers. The defect has the lowest form that a search found near its site, from starts that were built by rule or proposed by learned potentials. It's named as it was built, and its bonds show what it became. Only a few of the added and near atoms have a hole. Most near ones were picked for a bond to an added atom or for the largest change of their potential in our DFT code, so they aren't typical. Each charge has the spin that a search for lower electronic states found in our DFT code, and keeps it with the hole. Of the charges that stayed at the defect, those given are up to three that HSE06 has lowest as the Fermi level crosses the gap of In₀.₅Ga₀.₅As, with the one at its top, and the neutral one of a bare O vacancy. None under −4 was tried, and those over +4 only for some impurities and added protons. The defect's own images are removed by that model too, with static permittivities, and its cell is lined up with the clean stack at the far atoms. Each binding energy is calculated as a difference from the same line in a gas. A shift uses no measured value. The valence edge of In₀.₅Ga₀.₅As is its bulk's, at the layer's middle in the clean stack, in each functional's own bands, and a crystal's includes spin–orbit coupling. Its distance from this cell's last filled level is our DFT code's, with r²SCAN's for PBEsol. A measurement from the Fermi level is higher by that level's height over the edge. Against measurements, this study's HSE06 values (r²SCAN's at metals) were off on average by 0.32 eV (28.4%) in 55 shifts of atoms at interfaces or defects (with the right sign in 50 of the 51 of 0.3 eV or more), 0.33 eV (12.1%) in 16 shifts between layers (with the right sign in 16 of the 16 of 0.3 eV or more) and 0.42 eV (42% of a typical shift of 1 eV) in 38 lines counted from another element's or from a metal's Fermi level. Our marks are 25% with nine right signs in ten for each of the first two groups, and 0.5 eV for the third. By those, the first misses. Without GeO₂'s values, whose miss led us to change Ge's PAW file, the first group was 0.29 eV (26.6%) off, and the first misses. 49 more measured values have no calculated one. A measured peak's assignment to a bonding is itself often inferred, and some were measured on another shell, as Ga's and Ge's 3d. Of the shifts in the first two groups, Ga's 6 were 0.39 eV (55%) off, too small. As a test of the frozen core, HSE06's shifts between gas molecules were set against all-electron ΔSCF in PySCF: Ga 2p was, on average over 2 shifts, 0.08 eV (5%) too large. Each value is one atom's, in one small model, and atoms of one bonding differ by a few tenths of an eV in a glass. The core is frozen but for the hole."], "members": [{"member": "a dangling bond on As, backed by two Ga and one In, with F (built at H120), 0.9 Å into the In₀.₅Ga₀.₅As from interface 2: Ga8, 2.6 Å from the defect's centre, with bonds to three As", "HSE06": -0.14, "r²SCAN": -0.15, "PBEsol": -0.14}, {"member": "a dangling bond on Ga, backed by three As, with F (built at H110), 0.6 Å into the In₀.₅Ga₀.₅As from interface 1: Ga100, bonded to the added F, with bonds to three As and one F", "HSE06": 0.84, "r²SCAN": 0.81, "PBEsol": 0.73}], "agreement": {"margin": 0.1, "all methods": {"on_each_member's_sign": {"agree": 2, "disagree": 0}, "on_each_pair's_order": {"agree": 1, "disagree": 0}}, "r²SCAN against HSE06": {"on_each_member's_sign": {"agree": 2, "disagree": 0}, "on_each_pair's_order": {"agree": 1, "disagree": 0}, "mean_difference": -0.02, "mean_absolute_difference_as_percent_of_the_mean_size": 4.1, "mean_absolute_difference_in_changes_between_members_as_percent_of_their_mean_size": 2.0}, "PBEsol against HSE06": {"on_each_member's_sign": {"agree": 2, "disagree": 0}, "on_each_pair's_order": {"agree": 1, "disagree": 0}, "mean_difference": -0.055, "mean_absolute_difference_as_percent_of_the_mean_size": 11.2, "mean_absolute_difference_in_changes_between_members_as_percent_of_their_mean_size": 11.2}}}]}